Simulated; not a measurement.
{"formula": "LiFe2F6", "space_group": "P4_2/mnm", "property": "magnetic ground state among collinear orders", "method": {"name": "r²SCAN+U (U = 2.5 eV on Fe)", "program": "dft", "known_error": "On oxides and halides with a U in our tests, it told rightly whether a magnet has a net moment or is an antiferromagnet in 158 of 184, missed measured ordered moments by 0.3 μB on average, and gave an order to 10 of 11 that really have none. Its competing phases and elements may have used one too. Put on one zero, their energies agreed within 0.13 meV per atom in nine of ten, but about one magnetic run in fifty ended in another state."}, "notes": ["The moments are spins alone, and a site's is that within a sphere whose radius is about 0.4 of its atom's shortest bond.", "A label such as F1 counts that element's sites, in the structure's order.", "A measured crystal that otherwise matches it is reported with a distortion to a lower symmetry, which the calculated one lacks.", "A real form can lie above another if it is made at high pressure or temperature. DFT can also misrank two forms, as r²SCAN puts rutile above anatase, and hcp Co above bcc.", "In our tests on five chlorides and bromides, the gap in r²SCAN with a U was up to 1.5 eV too narrow. We have tested no fluoride, whose gap may be several eV too narrow."], "caution": "Some of these results are doubtful; see the notes after them.", "structure": {"cell": {"a": 4.67, "c": 9.103}, "sites": [["Li", "2a", 0, 0, 0], ["Fe", "4e", 0, 0, 0.3373], ["F", "4f", 0.2951, 0.2951, 0], ["F", "8j", 0.2984, 0.2984, 0.3308]], "relaxed_in": "r²SCAN+U (U = 2.5 eV on Fe)", "starting_structure": "a calculated one from the Materials Project"}, "values": {"magnetic_order": "antiferromagnetic", "kind_of_order_is_decided_in_this_method": true, "net_moment_μB_per_formula_unit": 0.0, "site_moments_μB": {"Fe": [3.81, -3.81], "F1": [0.1, -0.1]}, "list_of_orders": [{"order": "the ground state's order (spins opposed in none of the Fe–Fe pairs at 2.96 Å, all at 3.67 Å and none at 6.15 Å)", "energy_meV_per_magnetic_atom": -33}, {"order": "spins opposed in none of the Fe–Fe pairs at 2.96 Å, half at 3.67 Å and all at 6.15 Å", "energy_meV_per_magnetic_atom": -17.3}, {"order": "spins opposed in none of the Fe–Fe pairs at 2.96 Å, half at 3.67 Å and none at 6.15 Å", "energy_meV_per_magnetic_atom": -17.3}, {"order": "parallel spins", "energy_meV_per_magnetic_atom": 0}, {"order": "spins opposed in all of the Fe–Fe pairs at 2.96 Å, all at 3.67 Å and all at 6.15 Å", "energy_meV_per_magnetic_atom": 44}]}, "measured": ["The measured magnetic order is antiferromagnetic, by neutron diffraction, on a powder, at low temperature, for the crystal whose published structure has space group P4_2nm (quoted by Lin et al., arXiv:1711.06981, 2017).", "A real order can be non-collinear, or repeat over a longer distance than any of the few arrangements that are calculated."], "ground_state": {"method": "r²SCAN+U", "program": "dft", "energy_above_hull_meV_per_atom": 14}, "notes_on_the_results": {"notes": ["By their coarse meshes of k-points, the list's energies can be several meV off.", "The crystal lies 14 meV per atom above another structure of this formula, a measured one (COD 1000239) in space group P4_2nm.", "Spins are parallel out to 2.96 Å, and opposed in all of the Fe–Fe pairs at 3.66 Å and in none at 4.67 Å. The spins form alternating (100) layers, 2.3 Å apart.", "This is the lowest state found from 14 collinear starts. The list's distances and energies, per Fe, are from rougher runs with fewer k-points, on the structure relaxed from parallel spins. With the two compared states relaxed and with the full k-points, this state lies 33 meV per Fe below parallel spins. The list leaves out further states, from +22 up. In the list, the state at +44 is a metal.", "The electrons with a U may settle in several states, and this is the lowest that a search found in this cell."]}}